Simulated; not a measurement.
{"formula": "Sn3BrF5", "space_group": "P2_1/c", "property": "Mössbauer parameters", "of": {"nucleus": "119Sn"}, "method": {"name": "r²SCAN", "program": "dft", "known_error": "In our tests its isomer shifts missed 27 measured ones by 0.12 mm/s on average, and its splittings were typically a quarter off, and too large for tin(II)."}, "notes": ["The parameters are for atoms at rest. Velocities are for the γ ray of 23.87 keV. The splitting has the sign of eQVzz, for the excited level's tabulated quadrupole moment Q of −132 mb (Stone, IAEA, INDC(NDS)-0833, 2021). A site's number counts its element's sites in the structure's order.", "The isomer shift is against CaSnO₃ or SnO₂, from the density at the nucleus by a straight line that is fitted to the measured shifts of 27 sites. How well it ranks similar crystals hasn't been tested.", "Spin–orbit coupling is left out, which can move the gradients at and beside Sn. In our tests it moved some heavy elements' by next to nothing, and Bi's in Bi₂Se₃ by over half.", "The remaining notes are on the crystal's structure and ground state.", "The gap of a halide in r²SCAN is typically 25 to 35% too narrow, by our tests."], "structure": {"cell": {"a": 4.399, "b": 12.552, "c": 13.483, "beta": 109.01}, "sites": [["Sn", "4e", 0.0079, 0.1242, 0.1568], ["Sn", "4e", 0.4491, 0.1624, 0.8717], ["Sn", "4e", 0.5014, 0.6048, 0.8982], ["Br", "4e", 0.1424, 0.6167, 0.1238], ["F", "4e", 0.1021, 0.6219, 0.5123], ["F", "4e", 0.13, 0.163, 0.6551], ["F", "4e", 0.2838, 0.6082, 0.7273], ["F", "4e", 0.3671, 0.5053, 0.3783], ["F", "4e", 0.4181, 0.7211, 0.393]], "relaxed_in": "r²SCAN", "starting_structure": "a measured one from the Crystallography Open Database"}, "values": {"sites": {"Sn1": {"isomer_shift_mm_per_s": 3.8, "quadrupole_splitting_mm_per_s": 1.52, "Vzz_1e21_V_per_m2": -18.2, "asymmetry": 0.23, "Vzz_axis": "at 41° to its shortest bond (to F)"}, "Sn2": {"isomer_shift_mm_per_s": 3.74, "quadrupole_splitting_mm_per_s": 1.57, "Vzz_1e21_V_per_m2": -18.8, "asymmetry": 0.21, "Vzz_axis": "at 49° to its shortest bond (to F)"}, "Sn3": {"isomer_shift_mm_per_s": 3.72, "quadrupole_splitting_mm_per_s": 1.66, "Vzz_1e21_V_per_m2": -19.9, "asymmetry": 0.14, "Vzz_axis": "at 31° to its shortest bond (to F)"}}, "mean_isomer_shift_mm_per_s": 3.76}, "ground_state": {"method": "r²SCAN", "program": "dft", "energy_above_hull_meV_per_atom": 9, "magnetic_order": "none"}, "notes_on_the_results": {"notes": ["By Löwdin's projections, Sn1's valence shell holds 1.82 s and 1.10 p electrons, of which the p orbital along the axis of Vzz holds 0.48 electrons, and the two across it 0.31 each on average; Sn2's valence shell holds 1.81 s and 1.11 p electrons, of which the p orbital along the axis of Vzz holds 0.48 electrons, and the two across it 0.31 each on average; Sn3's valence shell holds 1.82 s and 1.16 p electrons, of which the p orbital along the axis of Vzz holds 0.49 electrons, and the two across it 0.34 each on average. These counts move charge from anions to cations, so they compare only between sites with like neighbours, and to about 0.03 electron. In our tests an imbalance of under 0.2 electron followed the gradient poorly. In a few test crystals an s electron was worth about +3.6 mm/s of shift, and a p electron −0.4."]}, "run_times": {"this_property": ["r²SCAN single point with electric field gradients (36 atoms, 56 k-points): 21 s on 16 vCPUs (AMD EPYC).", "r²SCAN single point (36 atoms, 56 k-points): 30 s on 16 vCPUs (AMD EPYC).", "Together these used 14 vCPU-minutes."]}}